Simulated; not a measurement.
{"material": "Ag₃Sb with Zn on 2 of 6 Sb sites", "family": "alloyed compounds of solder joints and wire bonds", "design": {"compound": "Ag3Sb", "pad_additive": "none", "pad_percent": 30, "solder_additive": "Zn", "solder_percent": 30}, "formula": "Ag9Sb2Zn", "started_from": "a measured structure of the plain compound (Zeitschrift für Metallkunde 50, 442, 1959; Crystallography Open Database 1510041)", "space_group_of_that_start": "Pmmn", "method": "r²SCAN, at 0 K, with the cell and atoms relaxed and without spin–orbit coupling", "check_against_measurements": {"summary": "For plain compounds the change of volume passed its check against diffraction, where differences between two missed by 1.6 percentage points (root mean square, 106 crystals), or 2.1 for those of Fe and Co (19). So did an additive's effect on it in alloys without Fe or Co, missing by 0.8 in 10 series. The heat was compared with calorimetry on 52 crystals, and on 11 additions, whose effects it missed by 3.7 kJ for each mole of atoms, against a bar of 2.5, and the energy above rivals is unchecked.", "properties": {"change of volume": {"bar": "missed, with an error in an additive's effect of 1.01 percentage points in alloys with Fe or Co, the only ones that missed, against a bar of 1 and 1.7 for predicting no change", "least_change_taken_as_resolved": "2.2 percentage points"}, "heat of reaction": {"bar": "missed, with an error in a change of 11 kJ for each mole of atoms, against a bar of 8 and 27 for predicting no change", "least_change_taken_as_resolved": "11.1 kJ/mol of atoms"}}}, "warnings": "The compound is in the lowest of the ordered structures that were tried, which isn't always the one that is known, and it may form only when hot or under pressure. Most measured compounds of Cu, Ni, Fe and Co give out more heat than is calculated, so a positive heat needn't mean that one doesn't form. The rivals are the elements and a list of binary compounds, calculated in the same way, with no solid solutions or ternary compounds. Phonons aren't tested.", "volume_change_on_forming_from_the_solid_elements_percent": -5.0, "heat_of_formation_kJ_per_mole_of_atoms": 2.64, "energy_above_its_rivals_kJ_per_mole_of_atoms": 3.79, "rivals_lowest_mixture_by_shares_of_the_atoms": {"Ag": 0.75, "Sb": 0.083, "ZnSb": 0.167}, "largest_move_of_an_atom_on_relaxing_angstrom": 0.19, "largest_strain_of_the_cells_shape_percent": 1.1, "passes_the_test_of_stability": true, "test_of_stability": "On relaxing, no atom moves by over 0.6 Å and the cell's shape strains by at most 12%. The crystal also lies at most 5 kJ for each mole of atoms above its rivals, or, if the compound without additives already lies above its own rivals, at most 5 kJ more than that.", "volume_cubic_angstrom_per_atom": 18.464, "density_g_per_cm3": 9.591, "structure_before_relaxing": {"cell_angstrom": [[7.072, 0.0, 0.0], [3.2631, 6.9014, 0.0], [0.5459, 1.4986, 9.0923]], "symbols": ["Ag", "Ag", "Ag", "Ag", "Ag", "Ag", "Sb", "Sb", "Ag", "Ag", "Ag", "Ag", "Ag", "Ag", "Zn", "Sb", "Ag", "Ag", "Ag", "Ag", "Ag", "Ag", "Sb", "Zn"], "fractional_positions": [[0.88867, 0.80567, 0.94433], [0.11133, 0.19433, 0.05567], [0.30533, 0.47233, 0.02767], [0.36133, 0.19433, 0.30567], [0.472, 0.139, 0.861], [0.528, 0.861, 0.139], [0.722, 0.139, 0.111], [0.278, 0.861, 0.889], [0.55533, 0.47233, 0.27767], [0.778, 0.861, 0.389], [0.972, 0.139, 0.361], [0.028, 0.861, 0.639], [0.13867, 0.80567, 0.19433], [0.19467, 0.52767, 0.47233], [0.38867, 0.80567, 0.44433], [0.94467, 0.52767, 0.22233], [0.222, 0.139, 0.611], [0.44467, 0.52767, 0.72233], [0.63867, 0.80567, 0.69433], [0.69467, 0.52767, 0.97233], [0.80533, 0.47233, 0.52767], [0.86133, 0.19433, 0.80567], [0.05533, 0.47233, 0.77767], [0.61133, 0.19433, 0.55567]]}, "structure_after_relaxing": {"cell_angstrom": [[7.0743, -0.0383, -0.0046], [3.2266, 6.8211, -0.0105], [0.532, 1.4713, 9.1579]], "symbols": ["Ag", "Ag", "Ag", "Ag", "Ag", "Ag", "Sb", "Sb", "Ag", "Ag", "Ag", "Ag", "Ag", "Ag", "Zn", "Sb", "Ag", "Ag", "Ag", "Ag", "Ag", "Ag", "Sb", "Zn"], "fractional_positions": [[0.87798, 0.80933, 0.93831], [0.12202, 0.19067, 0.06169], [0.31368, 0.47273, 0.03572], [0.36843, 0.186, 0.31327], [0.47892, 0.14206, 0.85412], [0.52108, 0.85794, 0.14588], [0.72006, 0.13733, 0.11271], [0.27994, 0.86267, 0.88729], [0.54924, 0.47408, 0.2975], [0.76379, 0.86977, 0.39997], [0.97822, 0.13209, 0.37], [0.02178, 0.86791, 0.63], [0.15046, 0.80257, 0.21195], [0.19808, 0.52879, 0.4733], [0.38244, 0.81022, 0.44317], [0.9437, 0.52604, 0.22693], [0.23621, 0.13023, 0.60003], [0.45076, 0.52592, 0.7025], [0.63157, 0.814, 0.68673], [0.68632, 0.52727, 0.96428], [0.80192, 0.47121, 0.5267], [0.84954, 0.19743, 0.78805], [0.0563, 0.47396, 0.77307], [0.61756, 0.18978, 0.55683]]}, "additives_sites": "One ordered arrangement, the lowest that the learned potential PET-MAD found on relaxing candidates. It also gave the starting volume.", "unused_percentage": "Where the design's additive is \"none\", nothing is added, and the percentage beside it has no effect.", "run_times": ["search of arrangements with the learned potential PET-MAD (24 atoms): 37 s on 16 vCPUs (AMD EPYC).", "r²SCAN relaxation of the cell (24 atoms): 396 s on 16 vCPUs (Intel Xeon).", "r²SCAN relaxation of the cell (24 atoms): 549 s on 60 vCPUs (AMD EPYC).", "r²SCAN bands in the DFT code (24 atoms): 174 s on 60 vCPUs (AMD EPYC)."]}